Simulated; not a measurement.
{"formula": "LaTe", "space_group": "Fm-3m", "property": "the elastic constants, and the bulk, shear and Young's moduli, in a hybrid", "method": {"name": "small strains in a hybrid, starting from the crystal as relaxed in B3LYP", "program": "dft", "run_in": "B3LYP", "as_run": ["The DFT code strained the relaxed crystal in B3LYP. Its stresses are corrected for a coarse k-mesh by runs of r²SCAN. r²SCAN has next to no gap there, so that correction is rough. With unscreened exchange a metal's shear constants may be further off."], "in_general": "The crystal is strained slightly along each independent direction, in the hybrid that relaxed it and its own magnetic order. Each cell's atoms are relaxed on a coarse k-mesh, and r²SCAN's change of stress on a fine one corrects for that, except in a magnetic or correlated insulator, or where a strain nearly closes r²SCAN's gap. The moduli are Hill's means at 0 K. The DFT code relaxes the crystal and each strained cell's atoms, and gives the stresses. Our own scripts combine them and fit the constants.", "caveats": ["Those differ slightly, which adds to the error of any difference between the runs, and can by itself fail a check."]}, "caution": "Some of these results are doubtful; see the notes after them.", "structure": {"cell": {"a": 6.57}, "sites": [["La", "4a", 0, 0, 0], ["Te", "4b", 0.5, 0.5, 0.5]], "relaxed_in": "B3LYP", "starting_structure": "a measured one from the Crystallography Open Database"}, "values": {"bulk_modulus_in_GPa": 53, "shear_modulus_in_GPa": 20, "Young's_modulus_in_GPa": 53}, "notes_on_the_results": {"notes": ["The DFT code strained the relaxed crystal in B3LYP. Its stresses are corrected for a coarse k-mesh by runs of r²SCAN. r²SCAN has next to no gap there, so that correction is rough. With unscreened exchange a metal's shear constants may be further off.", "Elastic constants in GPa (atoms relaxed under strains of about 2%): C₁₁ = 127, C₁₂ = 16.5, C₄₄ = 8.2.", "A polycrystal, by Hill's mean: bulk modulus 53.4 GPa, shear modulus 19.7 GPa, Young's modulus 52.7 GPa, Poisson's ratio 0.34. The crystal is so anisotropic that the mean is only a rough guide, since Reuss's and Voigt's bounds put the shear modulus between 12.4 and 27.0 GPa.", "With 1,000 k-points on the coarse mesh in place of 729, the bulk and shear moduli are 53.4 and 18.3 GPa, and single strains' stiffnesses move by up to 14%.", "Held at the hybrid's lattice and not its own, and with its atoms relaxed, r²SCAN gives a bulk modulus of 49.7 GPa and a shear modulus of 21.6 GPa."], "on_the_method": {"caveats": ["With 1,000 k-points on the coarse mesh in place of 729, the bulk and shear moduli are 53.4 and 18.3 GPa, and single strains' stiffnesses move by up to 14%."]}}, "run_times": {"this_calculation": ["r²SCAN relaxation in a fixed cell for the elastic constants (2 atoms, 18×18×18 k-mesh, 1 step): 7 s on 4 vCPUs (Intel Xeon).", "r²SCAN relaxation in a fixed cell for the elastic constants, 2 runs (2 atoms, 18×18×18 k-mesh, 1 step): 10 to 15 s each on 16 vCPUs (AMD EPYC).", "B3LYP relaxation in a fixed cell for the elastic constants, 2 runs (2 atoms, 9×9×9 k-mesh, 1 step): 60 to 99 s each on 16 vCPUs (Intel Xeon).", "r²SCAN single point for the elastic constants, 4 runs (2 atoms): from 6 s (9×9×9 k-mesh) to 8 s (10×10×10 k-mesh) on 4 vCPUs (AMD EPYC), summing to 29 s.", "r²SCAN single point for the elastic constants, 2 runs (2 atoms, 18×18×18 k-mesh): 20 to 30 s each on 4 vCPUs.", "B3LYP single point for the elastic constants, 2 runs (2 atoms, 10×10×10 k-mesh): 2.3 to 2.7 min each on 16 vCPUs.", "Together these used 2.3 vCPU-hours."]}}